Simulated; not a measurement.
{"formula": "KAsO3", "space_group": "P-1", "property": "refractive index and optical absorption", "method": {"name": "r²SCAN by independent particles, moved to HSE06's gap, without excitons, local fields, phonons or spin–orbit coupling", "program": "dft", "known_error": "In our tests on 54 crystals with direct gaps over 1.2 eV, it missed the refractive index measured below the gap by 3% on average, while Abbe numbers were about a quarter too high, and absorption near the edge was often only half the measured."}, "notes": ["The remaining notes are on the crystal's structure and ground state.", "The gap in r²SCAN is typically 20 to 30% too narrow, by our tests."], "values": {"refractive_index_at_long_wavelengths": 1.6, "electronic_permittivity": 2.55, "refractive_index_at_589_nm": 1.61, "refractive_index_at_589_nm_by_polarisation": {"at 37° from c": 1.6, "at 53° from c": 1.6, "at 38° from a": 1.64}, "birefringence_at_long_wavelengths": 0.036, "birefringence_at_589_nm": 0.037, "abbe_number": 48, "onset_of_direct_absorption_at_1_per_μm_eV": 5.75, "onset_above_band_gap_eV": 0.38, "onset_of_direct_absorption_at_10_per_μm_eV": 6.31, "direct_absorption_at_589_nm_per_μm": 0, "efficiency_of_an_ideal_solar_cell_0.5_μm_thick_by_direct_absorption_percent": 0.0}, "structure": {"cell": {"a": 7.573, "b": 7.579, "c": 10.32, "alpha": 85.41, "beta": 68.82, "gamma": 73.01}, "sites": [["K", "2i", 0.09, 0.3974, 0.1609], ["K", "2i", 0.2453, 0.2618, 0.4985], ["K", "2i", 0.2704, 0.9496, 0.837], ["As", "2i", 0.1686, 0.8602, 0.206], ["As", "2i", 0.2697, 0.7632, 0.4765], ["As", "2i", 0.4749, 0.4795, 0.7984], ["O", "2i", -0.0012, 0.251, 0.7566], ["O", "2i", 0.1142, 0.6407, 0.5442], ["O", "2i", 0.1443, 0.0412, 0.1092], ["O", "2i", 0.1921, 0.9267, 0.3588], ["O", "2i", 0.2406, 0.5399, 0.8942], ["O", "2i", 0.3325, 0.8799, 0.5709], ["O", "2i", 0.4035, 0.365, 0.2374], ["O", "2i", 0.4099, 0.7136, 0.122], ["O", "2i", 0.5013, 0.3733, 0.6419]], "relaxed_in": "r²SCAN", "starting_structure": "a calculated one from the Materials Project"}, "ground_state": {"method": "r²SCAN", "program": "dft", "energy_above_hull_meV_per_atom": 0, "magnetic_order": "none"}, "notes_on_the_results": {"notes": ["Every transition is moved up by 1.20 eV, which makes the least direct gap 5.37 eV, as in HSE06. That is also its band gap.", "The transition across r²SCAN's least direct gap, at Γ, is weak: its Kane energy 2|p|²/m is 0.02 eV, as a mean over polarisations. The first transition at that point whose mean Kane energy is 1 eV or more lies 0.54 eV higher.", "Direct absorption that is under 1 per μm, but can still matter in a thick piece, begins at the least direct gap of 5.37 eV.", "Some polarisation reaches 1 per μm at 5.67 eV, and at 5.86 eV all of them do, a spread of 0.20 eV. The first polarisation lies at 34° from b and the last at 47° from c, 80° apart.", "Up to 12 eV, the mean ε₂, smoothed by 0.1 eV, has peaks of 1.1 at 6.9 eV, 3.1 at 8.0 eV, 2.5 at 10.1 eV and 2.5 at 11.0 eV.", "The onsets share the error of HSE06's gap. In our tests on crystals other than halides to which it gave 4 to 6 eV, HSE06 missed 14 measured band gaps by 0.4 eV on average, nearly always too narrow, and 28 edges of absorption by as much, either way."]}, "run_times": {"this_property": ["HSE06 single point with band energies (30 atoms, 12 k-points, bands at 6 k-points): 22 s on 16 vCPUs (AMD EPYC).", "r²SCAN single point with independent-particle optics (30 atoms, 40 k-points, 231 bands, k·p interpolation between the k-points): 60 s on 16 vCPUs (Intel Xeon).", "r²SCAN single point with independent-particle optics (30 atoms, 40 k-points, 1 k-point for the optics, 57 empty bands): 35 s on 16 vCPUs (Intel Xeon).", "Together these used 31 vCPU-minutes."]}}